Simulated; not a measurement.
{"formula": "Ba3In4O9", "space_group": "R32", "property": "vacancy", "of": {"defect": "Ba vacancy", "charge": 0}, "method": {"name": "r²SCAN supercell, relaxed in a fixed cell", "program": "dft", "known_error": "In 25 pure metals the vacancy's energy was 0.3 eV from the measured one on average and up to 1.1 eV off, and five vacancies other than O's in compounds with a gap were 0.2 to 1.1 eV too low; no alloy or metallic compound was checked, and of magnetic compounds only two oxides, whose O vacancies were 0.3 and 0.9 eV too high."}, "notes": ["Only the neutral defect was calculated, though in a crystal with a gap a charged one may cost less.", "An element's sites are numbered in the order in which the structure lists them.", "The remaining notes are on the crystal's structure and ground state.", "The gap of an oxide of Zn, Cd, In or tetravalent Sn in r²SCAN is often half the real one."], "values": {"formation_energy_with_its_atom_put_in_its_element_eV": null, "element_as": null, "change_of_net_moment_muB": null}, "structure": {"cell": {"a": 5.91, "c": 24.476}, "sites": [["Ba", "3a", 0, 0, 0], ["Ba", "6c", 0, 0, 0.4196], ["In", "6c", 0, 0, 0.1593], ["In", "6c", 0, 0, 0.2822], ["O", "9d", 0.4595, 0, 0], ["O", "18f", 0.0129, 0.5396, 0.4434]], "relaxed_in": "r²SCAN", "starting_structure": "a calculated one, made by putting other elements into a structure from the Materials Project or the Crystallography Open Database and relaxing it with the learned potential PET-OMat"}, "ground_state": {"method": "r²SCAN", "program": "dft", "energy_above_hull_meV_per_atom": 18, "magnetic_order": "none"}, "notes_on_the_results": {"notes": ["Its energy isn't settled. Of the 31 atoms over 5.1 Å away, it moves 2 by more than the 0.5 Å that is allowed. The largest such move is O's 0.85 Å, so the supercell may be too small for it, or the crystal unstable. The crystal itself has a lower form, into which the defect lets it relax. With the atom put back, the supercell of 64 atoms relaxes to 5 meV per atom under the crystal, or 0.34 eV in all. There O has moved furthest, by 0.49 Å, and to within 0.1 Å the space group is R3. In a supercell of 64 atoms that repeats every 10.6 Å, the calculation gave 8.43 eV for the vacancy on Ba2, against bcc Ba (space group Im-3m). The vacancy is set against the supercell relaxed without it, which lies 0.34 eV under the undistorted crystal. A lone vacancy's energy in this crystal may be very different, so nothing here counts as a value. A learned potential (PET-OMat) gave DFT its first guess. Eight further starting structures for DFT had a new bond between two of the vacancy's anions. One of those gave the lowest form. Its lead over the other forms may include the crystal's own gain."]}, "run_times": {"this_property": ["The learned potential PET-OMat, relaxations of a supercell with a vacancy (63 atoms, 2 defect positions): 80 s on 16 vCPUs (Intel Xeon).", "r²SCAN relaxation in a fixed cell, 19 runs (9 k-points): from 15 s (63 atoms, 4 steps) to 66 s (63 atoms, 14 steps) on 16 vCPUs (AMD EPYC), summing to 12 min.", "r²SCAN single point, 43 runs: from 16 s to 48 s (both of those: 63 atoms, 9 k-points, spin-polarised) on 16 vCPUs, summing to 24 min.", "r²SCAN single point, 2 runs (16 atoms): 7 s (36 k-points) and 7 s (108 k-points) on 4 vCPUs.", "Together these used 9.8 vCPU-hours.", "Its runs, timed or not, include those on the perfect crystal, but not any shared ones behind its element's energy."]}}